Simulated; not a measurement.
{"formula": "Rb2TbYO4", "space_group": "P-3m1", "property": "point defect", "of": {"defect": "O vacancy", "site": ["O", "2d", "1/3", "2/3", 0.5877]}, "method": {"name": "r²SCAN supercell at one k-point, searched from several starting structures in PBEsol, corrected for its size, and set against HSE06's band edges", "program": "VASP 6.6.1, with our DFT code for the band edges and the permittivity, and pydefect 0.10.1 for the correction", "known_error": "Seven anion vacancies' levels were 0.6 eV from measured ones on average; formation energies were 0.5 eV off for Schottky and Frenkel pairs, nearly all in halides, and a like calculation of neutral oxygen vacancies was 0.8 eV off."}, "notes": ["Aligned by the mean electrostatic potential, HSE06's valence-band top lies 0.73 eV below r²SCAN's, and its conduction-band bottom 0.26 eV above r²SCAN's, whose gap is 4.32 eV with the supercell's settings. The 4f electrons of Tb are held in the core, so any band edge, level or trapping that they would bring is left out. Unless it is said below, a deep level stays put while those edges move, so its depth changes by that edge's shift.", "The competing phases have Tb only as trivalent, so a real phase with another valence could raise the defect's least cost.", "The remaining notes are on the crystal's structure and ground state.", "Tb is calculated as trivalent, with its 4f electrons held in the core, so their moment and levels are left out. Its PAW file is pslibrary's, regenerated with an added f projector that was set by agreement with VASP.", "Tb's filled 4f level can really lie above the anions' bands, and narrow the gap greatly.", "The gap in r²SCAN is usually too narrow, unless a real 4f level lies inside it."], "caution": "Some of these results are doubtful; see the notes after them.", "structure": {"cell": {"a": 3.489, "c": 13.017}, "sites": [["Rb", "2d", "1/3", "2/3", 0.2505], ["Tb", "1a", 0, 0, 0], ["Y", "1b", 0, 0, 0.5], ["O", "2d", "1/3", "2/3", 0.5877], ["O", "2d", "1/3", "2/3", 0.9112]], "relaxed_in": "r²SCAN", "starting_structure": "a calculated one from the Open Quantum Materials Database"}, "values": {"host_band_gap_eV": 5.31, "stable_charges": [2, 1, 0], "further_charges_may_be_stable": true, "transition_levels": [{"charges": "+2/+1", "above_valence_band_eV": 2.5, "below_conduction_band_eV": 2.8}, {"charges": "+1/0", "above_valence_band_eV": 4.15, "below_conduction_band_eV": 1.16}], "formation_energy_with_fermi_level_at_valence_band_top_eV": {"+2": -3.92, "+1": -1.41, "0": 2.73}, "formation_energy_with_fermi_level_in_mid_gap_eV": 1.24, "growth_for_these_energies": {"favours_the_defect": "most", "chemical_potentials_from_elements_at_0_K_eV": {"O": -4.27}, "in_equilibrium_with": ["elemental Rb", "solid RbYO₂ from the Materials Project", "solid Tb₁₁Y₅O₂₄ (structure by analogy)"]}, "opposite_growth": {"chemical_potentials_from_elements_at_0_K_eV": {"O": -1.1}, "in_equilibrium_with": ["O₂ gas at 1000 K and 1 bar"], "adds_to_formation_energy_eV": 3.17}, "unpaired_electrons": {"+2": 0, "+1": 1, "0": 0}, "capture_of_a_carrier": {"charge_before": 2, "captures": "electron", "zero_phonon_line_eV": 2.8, "relaxation_energy_eV": 0.78, "mean_phonon_energy_meV": 49, "huang_rhys_factor": 16.2, "classical_barrier_to_nonradiative_capture_eV": 1.3, "emission_peak_if_radiative_eV": 2.02, "emission_width_at_300_K_eV": 0.54}}, "ground_state": {"method": "r²SCAN", "program": "our DFT code", "energy_above_hull_meV_per_atom": 0, "magnetic_order_without_4f_moments": "none"}, "notes_on_the_results": {"notes": ["Charges from +2 to 0 were calculated, in a supercell of 72 atoms whose images lie 10.5 Å apart. There, at one mean-value k-point, away from Γ, VASP relaxed six defect structures with PBEsol, and then, with r²SCAN, the best at each charge that the defect held. A relaxation stops, often at its first step in the second functional, once it is predicted to gain under 4 meV more in the first or 8 meV in the second, and that gain is counted. One that runs out of steps may have up to 50 meV left. The size correction (after Kumagai and Oba) uses a static permittivity of 9.9 to 15.9 by axis. Of two sites it is on the one that is lowest at a charge of +2, by 0.02 eV in PBEsol. Its other charges were started only there, and on another site its levels may differ.", "At a charge of +2, its 3 nearest Y (at first 2.32 Å away) move about 0.25 Å outwards. At a charge of +1, with one unpaired electron and 83% of the atoms' spin on three Y and three Rb, its 3 nearest Y (at first 2.32 Å away) move about 0.1 Å outwards. At a charge of 0, its 3 nearest Y (at first 2.32 Å away) move about 0.1 Å outwards.", "At a charge of +2 the defect can capture an electron from the conduction-band bottom, which frees 2.80 eV. The atoms then move, by 2.2 amu^½ Å in mass-weighted distance, and give 0.78 eV to phonons, so the emission peaks at 2.02 eV. Of that relaxation, 0.43 eV is the correction for the cell's size, mostly for the ions' polarisation beyond it. The motion and its forces are only those within the cell. By the forces that set off that motion, the phonons' mean energy is 49 meV, and so the Huang–Rhys factor is 16. That makes the band 0.46 eV wide at half its height in the cold, and 0.54 eV at 300 K. The two states' parabolas cross 1.3 eV up, which is the classical barrier to capture without light. Any error in HSE06's gap passes into these energies. Stiff modes rule the phonons' mean energy, so the Huang–Rhys factor is a lower bound. In our tests in GaN, this method's emission peaks were 0.15 to 0.9 eV too low.", "No run was made at a negative charge, since the search stops where PBEsol shows no level of the defect's own for more electrons, so such a state isn't ruled out.", "O₂ is taken as no richer than at 1000 K and 1 bar, and all else is at 0 K. With the Fermi level less than 1.96 eV above the valence-band top its energy is below zero, so it would form until it had pushed the Fermi level back.", "HSE06 often makes so wide a gap too narrow, by a few tenths of an eV or, in the widest, by over 2 eV, so levels may lie further from one edge or both than is given, and one just inside the true gap may be missed. The edges' error also passes into the formation energies of charged states, and of those with a shallow or localised carrier."]}, "run_times": {"this_property": ["Our DFT code, r²SCAN single point (8 atoms, 98 k-points): 7 s on 4 vCPUs (Intel Xeon).", "Our DFT code, HSE06 single point with band energies (8 atoms, 54 k-points, bands at 2 k-points): 17 s on 16 vCPUs (AMD EPYC).", "Our DFT code, r²SCAN single point with band energies (8 atoms, 225 k-points, bands at 4 k-points): 11 s on 4 vCPUs (Intel Xeon).", "Our DFT code, r²SCAN DFPT Γ-point phonons, permittivity and Born charges with their ground state (8 atoms, 98 k-points, 128-point k-mesh for the field's response in a reduced basis, 576-point k-mesh for the sum of the electric susceptibility): 57 s on 16 vCPUs (AMD EPYC).", "pydefect, finite-size charge corrections, 8 runs: 2 to 3 s each on 4 vCPUs, summing to 18 s.", "Its runs, timed or not, include those on the perfect crystal, and any on an element, but not those behind its hull of competing phases."]}}